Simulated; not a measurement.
{"formula": "Bi2Te3", "space_group": "R-3m", "property": "infrared spectrum", "method": {"name": "r²SCAN+rVV10, from the harmonic vibrations at Γ and the Born charges, with the response to a field in r²SCAN", "program": "dft", "known_error": "In our tests of r²SCAN on 200 measured infrared and Raman lines of 41 crystals, half of the frequencies were within 1.6% and nine in ten within 7%, soft ones worst, but no intensity was compared with a measurement."}, "notes": ["By symmetry, the optical modes are 2A1g + 2Eg, seen in Raman spectra alone; and 2A2u + 2Eu, seen in infrared spectra alone.", "The lines are at their harmonic, transverse frequencies. Stability away from Γ wasn't calculated. Intensities are areas, averaged over directions and for a mole of the formula as it's written. A relative one has the largest as 100, and is null where symmetry forbids the line. Brackets give the direction of the field that is absorbed. Only the main shares of the kinetic energy are given. A line with no motion named may still stretch bonds.", "The remaining notes are on the crystal's structure and ground state.", "The ground state's two gaps alone don't show whether spin–orbit coupling has inverted the bands.", "Without spin–orbit coupling, the gap in r²SCAN+rVV10 of a compound of Pb, Bi or Po can be far wider than the real one, as it is in PbTe and Bi₂Te₃.", "With spin–orbit coupling a gap in r²SCAN+rVV10 is usually too narrow, unless the bands are inverted, so it needn't be nearer the real one than the gap without."], "caution": "Some of these results are doubtful; see the notes after them.", "values": {"infrared_active_lines": 4, "strongest_line_cm-1": 65, "its_intensity_km_per_mol": 2074, "total_intensity_km_per_mol": 2396, "highest_polar_longitudinal_frequency_cm-1": 144, "lines": [{"frequency_cm-1": 38, "symmetry": "Eg", "relative_intensity": null, "raman_active": true, "kinetic_energy": "Bi 72%, Te 28%"}, {"frequency_cm-1": 61, "symmetry": "A1g", "relative_intensity": null, "raman_active": true, "kinetic_energy": "Bi 54%, Te 46%"}, {"frequency_cm-1": 65, "symmetry": "Eu (⊥ c)", "relative_intensity": 100, "raman_active": false, "kinetic_energy": "Te 56%, Bi 44%", "motion": "stretches Bi–Te"}, {"frequency_cm-1": 103, "symmetry": "Eu (⊥ c)", "relative_intensity": 4, "raman_active": false, "kinetic_energy": "Te 96%"}, {"frequency_cm-1": 109, "symmetry": "Eg", "relative_intensity": null, "raman_active": true, "kinetic_energy": "Te 72%, Bi 28%"}, {"frequency_cm-1": 110, "symmetry": "A2u (∥ c)", "relative_intensity": 6, "raman_active": false, "kinetic_energy": "Te 95%", "motion": "stretches Bi–Te"}, {"frequency_cm-1": 136, "symmetry": "A2u (∥ c)", "relative_intensity": 5, "raman_active": false, "kinetic_energy": "Te 57%, Bi 43%", "motion": "stretches Bi–Te"}, {"frequency_cm-1": 146, "symmetry": "A1g", "relative_intensity": null, "raman_active": true, "kinetic_energy": "Te 54%, Bi 46%"}]}, "structure": {"cell": {"a": 4.393, "c": 31.47}, "sites": [["Bi", "6c", 0, 0, 0.3982], ["Te", "3a", 0, 0, 0], ["Te", "6c", 0, 0, 0.2141]], "relaxed_in": "r²SCAN+rVV10", "starting_structure": "a measured one from the Crystallography Open Database"}, "measured": ["The measured highest Raman-active phonon that isn't an LO mode is 134 cm⁻¹, by Raman scattering, on a single crystal (Richter et al., Physica Status Solidi B, 1977).", "A measured frequency includes anharmonicity, which a harmonic one leaves out, and a mode that the measurement doesn't see can lie higher."], "ground_state": {"method": "r²SCAN+rVV10", "program": "dft", "energy_above_hull_meV_per_atom": 0, "magnetic_order": "none"}, "notes_on_the_results": {"notes": ["The measured lines, matched by symmetry and order, are as quoted by Cheng et al. (arXiv:1805.08386) and as quoted by Boulares et al. (arXiv:1709.05330; at 15 K).", "The Born charges, as means over directions and each element's atoms, are 5.96 for Bi and −3.97 for Te.", "Spin–orbit coupling more than halves the gap in r²SCAN+rVV10, so these values, which leave it out, may be far off.", "The remaining notes are on the crystal's structure and ground state.", "Learned potentials relaxed some other structures of this formula and put them higher, and DFT didn't calculate them, so one may still be lower."]}, "run_times": {"this_property": ["r²SCAN+rVV10 finite-difference Γ-point phonons with their ground state (5 atoms, 338 k-points): 82 s on 16 vCPUs (Intel Xeon).", "r²SCAN DFPT permittivity and Born charges with their ground state (5 atoms, 338 k-points, 4,096-point k-mesh for the field's response in a reduced basis): 35 min on 32 vCPUs (Intel Xeon).", "Together these used 19 vCPU-hours."]}}